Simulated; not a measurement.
{"formula": "HfH2S", "space_group": "R3m", "property": "effective masses", "method": {"name": "r²SCAN without spin–orbit coupling or phonons, as the bare bands' conductivity masses, averaged over each edge's carriers at 300 K", "program": "The DFT code and BoltzTraP2 26.3.1", "known_error": "In our tests against HSE06 with spin–orbit coupling, r²SCAN's mean masses were 8% off for the electrons of 12 semiconductors and 13% off for the holes of nine, which were mostly too light."}, "notes": ["A carrier's mass is the harmonic mean over directions.", "The distance to the next band is the least at one k-point, among the states within 0.1 eV of the edge.", "Coordinates of k are in the reciprocal axes of the conventional cell."], "structure": {"cell": {"a": 3.417, "c": 12.996}, "sites": [["Hf", "3a", 0, 0, 0], ["H", "3a", 0, 0, 0.3091], ["H", "3a", 0, 0, 0.6067], ["S", "3a", 0, 0, 0.7957]], "relaxed_in": "r²SCAN", "starting_structure": "a calculated one from the Open Quantum Materials Database"}, "values": {"electron_mass_mₑ": 0.45, "electron_masses_by_direction_mₑ": {"in the ab plane": 0.32, "along c": 2.2}, "electron_density_of_states_mass_mₑ": 2.4, "effective_density_of_conduction_states_at_300_K_per_cm3": 9.6e+19, "conduction_bottom_at": "near k = (0.09, 0, 0.6)", "distance_to_the_next_conduction_band_eV": 0.0, "hole_mass_mₑ": 0.25, "hole_masses_by_direction_mₑ": {"in the ab plane": 0.17, "along c": 4.1}, "hole_density_of_states_mass_mₑ": 0.66, "effective_density_of_valence_states_at_300_K_per_cm3": 1.3e+19, "valence_top_at": "zone-boundary point k = (0, 0, 1.5)", "distance_to_the_next_valence_band_eV": 2.29}, "ground_state": {"method": "r²SCAN", "program": "dft", "energy_above_hull_meV_per_atom": 0, "magnetic_order": "none"}, "notes_on_the_results": {"notes": ["The remaining notes are on the crystal's structure and ground state.", "At its size, the gap in r²SCAN is typically 20 to 40% too narrow, by our tests, and can be under half the real one."]}, "run_times": {"this_property": ["r²SCAN single point with band energies, 6 runs (4 atoms, 675 k-points): from 4 s (bands at 1 k-point) to 10 s (bands at 240 k-points) on 4 vCPUs, summing to 40 s.", "BoltzTraP2, band interpolation and Boltzmann transport (4 atoms, 3 bands, 618 irreducible k-points): 18 s on 4 vCPUs (AMD EPYC).", "Together these used 3.9 vCPU-minutes."]}}